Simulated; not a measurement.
{"material": "amorphous Al₅₄Hf₄₁Ta₅ oxide", "nominal_atomic_percent": {"Al": 19.6, "Hf": 14.88, "O": 63.7, "Ta": 1.81}, "how_its_cells_were_made": "The learned potential PET-MAD-S 1.6 cooled 6 melts of about 101 atoms (starting temperature 4100 to 4300 K) at 91 to 95 K/ps, with its pressure corrected to DFT's, to 45% of their starting temperature, and then to 300 K in a few ps. VASP, in r²SCAN+rVV10 without spin, then relaxed each glass's atoms and volume at 0 K. Springs kept the hot anions from pairing. So fast a quench leaves more disorder than a real glass has, and the composition may really crystallise or unmix.", "cells": 6, "density": {"method": "The volume that VASP's r²SCAN+rVV10 gave after the learned potential's quench.", "known_error": "It was 4% from the measured density (root mean square) in 45 oxide glasses and dense films.", "g_per_cm3": 6.48}, "thermal_conductivity": {"method": "Calculated by the harmonic theory of Allen and Feldman, in r²SCAN+rVV10 without spin, by our plane-wave PAW DFT code. That relaxed each cell's atoms again at its volume, to 0.003 eV/Å, and found its force constants by perturbation theory, at 500 eV and Γ. They were interpolated to 4×4×4 wavevectors, with the long-ranged forces of the Born charges. A mode's diffusivity sums its couplings to the others by the heat flux, and we gave that sum's delta function a Gaussian's standard deviation of 1.3 to 1.4 meV, which is four spacings of the lower half of the modes. The modes have Bose–Einstein statistics, and the structure is frozen at every temperature. Anharmonicity, the long free paths of sound waves, any electrons' heat and a film's interfaces are left out.", "known_error": "It usually reads low, and it failed its check on films. For about 55 bulk oxide glasses at room temperature, it gave a median 0.8 of the measured value, and 0.65 to 1.1 for eight in ten. About a quarter of those were measured as diffusivities, which we multiplied by our own heat capacities. For 19 oxide and nitride films the median was 0.8 too, but that range was 0.5 to 1.6, and it predicted the changes between one laboratory's films no better than assuming none. In–Zn and In–Ga–Zn oxides read 0.45 to 0.75, and no oxide of Hf or Zr could be checked. Other temperatures are nearly unchecked, and the cold values can be much lower still, as Si₃N₄'s was at 100 K.", "numerical_tests": "In tests on three to fourteen oxide cells each, other k-points, a higher cutoff or HSE06 moved the value at 300 K by under 2%. Twice the atoms moved Al₂O₃'s by 2%, and SiO₂'s by −1 ± 8%. VASP's force constants, with our own sum, agreed within 3% in two cells.", "cautions": ["Some of these results are doubtful; see the notes after them."], "at_300_k_w_per_m_k": 0.908, "its_standard_error_over_the_cells": 0.02, "by_cell_at_300_k_w_per_m_k": {"1": 0.952, "2": 0.849, "3": 0.987, "4": 0.912, "5": 0.899, "6": 0.846}, "thermal_diffusivity_at_300_k_mm2_per_s": 0.364, "by_temperature_w_per_m_k": {"100 K": 0.378, "150 K": 0.562, "200 K": 0.71, "250 K": 0.823, "300 K": 0.908, "400 K": 1.02, "500 K": 1.08, "600 K": 1.12}, "notes_on_the_results": {"cautions": ["In cell 4, some interpolated modes away from Γ are imaginary, and are left out."]}}, "minimum_thermal_conductivity": {"method": "Cahill and Pohl's formula, for comparison, with the speeds of sound from Voigt's averages of VASP's r²SCAN+rVV10 elastic constants. For those a learned potential proposed how the ions follow a strain.", "known_error": "For about 75 oxides and nitrides, the value at 300 K was a median 1.0 times the measured one, and 0.7 to 1.6 for eight in ten. Such cells' Young's moduli average about a fifth under the measured ones, so the speeds are probably a tenth low.", "longitudinal_and_transverse_speeds_km_per_s": [5.57, 2.92], "at_300_k_w_per_m_k": 1.1, "at_high_temperature_w_per_m_k": 1.2}, "thermodynamics": {"method": "Our harmonic sums over the same r²SCAN+rVV10 modes of our DFT code, at constant volume.", "known_error": "They weren't checked against measurements. They leave out anharmonicity, expansion, the glass transition and the configurational entropy.", "heat_capacity_j_per_g_k": {"100 K": 0.138, "150 K": 0.219, "200 K": 0.288, "250 K": 0.343, "300 K": 0.385, "400 K": 0.441, "500 K": 0.474, "600 K": 0.495}, "vibrational_entropy_at_300_k_j_per_k_and_mole_of_atoms": 16.8, "zero_point_energy_mev_per_atom": 79.5}, "vibrations": {"method": "Our sums over the same harmonic r²SCAN+rVV10 modes and Allen–Feldman diffusivities of our DFT code, with the cells pooled. A participation ratio is 1 where all atoms share a mode's energy equally.", "known_error": "They weren't checked against measurements. In four cells of various glasses, VASP's wavenumbers agreed within about 5 cm⁻¹ (root mean square). So small a cell describes the lowest band poorly, and overstates a localised mode's participation ratio.", "columns": ["per cent of the modes", "their mean diffusivity in mm²/s", "per cent of the conductivity at 300 K", "their mean participation ratio at Γ", "per cent of the infrared intensity at Γ, by the Born charges of every cell"], "by_wavenumber_per_cm": {"0 to 100": [6.8, 0.603, 15.9, 0.16, 0.7], "100 to 200": [14.2, 0.362, 19.4, 0.27, 4.2], "200 to 300": [14.1, 0.362, 17.8, 0.41, 9.0], "300 to 400": [14.2, 0.365, 16.2, 0.41, 13.7], "400 to 500": [13.5, 0.341, 12.4, 0.38, 18.3], "500 to 600": [11.9, 0.303, 8.2, 0.34, 19.6], "600 to 700": [8.9, 0.289, 4.8, 0.29, 14.9], "700 to 800": [8.1, 0.263, 3.2, 0.25, 10.3], "800 to 900": [6.1, 0.242, 1.7, 0.18, 6.7], "900 to 1000": [2.1, 0.192, 0.4, 0.08, 2.6], "1000 to 1100": [0.1, 0.036, 0.0, 0.02, 0.1]}}, "dielectric_response": {"method": "Perturbation theory in r²SCAN+rVV10 by our DFT code, on a shifted 2×2×2 mesh, with the ions' part from the harmonic modes at Γ. One soft mode can dominate that part in a cell, so these are medians over every cell.", "known_error": "These weren't themselves checked against measurements. In 356 oxide cells both constants were a median 2% above those of a method in VASP, whose static constant erred by about 25% against measured oxides. That one was 1.6 to 1.8 times too high for five of nine films with much La or Zr, and only 0.4 to 0.6 of the four highest measured constants, those of Nb₂O₅, SrTa₂O₆, LaLuO₃ and a bismuth borate.", "electronic_dielectric_constant": 3.62, "static_dielectric_constant": 14.5, "mean_born_charges_e": {"Al": 2.93, "Hf": 4.75, "O": -2.17, "Ta": 5.53}}, "run_times": ["r²SCAN+rVV10 relaxation, perturbation theory with a field and Allen–Feldman sums in our DFT code, 6 runs (96 to 102 atoms): 331 to 663 s each on 16 vCPUs (AMD EPYC)."]}